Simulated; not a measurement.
{"formula": "BaAg3Ga", "space_group": "Fmm2", "property": "plasma frequency and Fermi velocity", "method": {"name": "r²SCAN", "program": "The DFT code and BoltzTraP2 26.3.1", "known_error": "In our tests on 28 metals, its plasma frequencies missed the measured ones by 13% in the median and were mostly too high, most of all in the magnets Fe and FeSn, at 1.7 and 2.6 times the measured."}, "notes": ["BoltzTraP2 interpolated the bands from 724 irreducible k-points. The sums over the Fermi surface are at 300 K, without spin–orbit coupling. The plasma frequency is Drude's, unscreened. All electrons are taken to have one mean free path λ, which isn't calculated. Correlations that make electrons heavier are left out."], "values": {"plasma_frequency_eV": 3.45, "rms_fermi_velocity_1e5_m_per_s": 4.96, "resistivity_times_mean_free_path_1e-16_ohm_m2": 23.4, "lowest_plasma_frequency_eV": 3.2, "highest_plasma_frequency_eV": 3.61, "resistivity_times_mean_free_path_along_best_axis_1e-16_ohm_m2": 21.4, "resistivity_times_mean_free_path_along_worst_axis_1e-16_ohm_m2": 27.5}, "structure": {"cell": {"a": 6.878, "b": 6.951, "c": 10.081}, "sites": [["Ba", "4a", 0, 0, 0], ["Ag", "4a", 0, 0, 0.3844], ["Ag", "8b", 0.25, 0.25, 0.2421], ["Ga", "4a", 0, 0, 0.6447]], "relaxed_in": "r²SCAN", "starting_structure": "a calculated one from the Alexandria database"}, "ground_state": {"method": "r²SCAN", "program": "dft", "energy_above_hull_meV_per_atom": 30, "magnetic_order": "none"}, "notes_on_the_results": {"notes": ["The plasma frequency is 3.61 eV along b, 3.51 along a and 3.20 along c, with a root mean square of 3.45. On their own k-mesh, these sums have 0.44 states per eV and atom at the Fermi level.", "The resistivity times λ is 21.4 × 10⁻¹⁶ Ω m² along b, 22.3 along a and 27.5 along c, with a harmonic mean of 23.4."]}, "run_times": {"this_property": ["r²SCAN single point with band energies, 4 runs (5 atoms, 400 k-points): from 21 s (bands at 110 k-points) to 50 s (bands at 320 k-points) on 4 vCPUs (AMD EPYC), summing to 2.6 min.", "r²SCAN single point with band energies (5 atoms, 400 k-points, bands at 724 k-points): 20 s on 16 vCPUs (AMD EPYC).", "BoltzTraP2, band interpolation and Boltzmann transport, 3 runs (5 atoms, 3 bands): from 7 s (110 irreducible k-points) to 11 s (724 irreducible k-points) on 4 vCPUs (AMD EPYC), summing to 29 s.", "Together these used 18 vCPU-minutes."]}}